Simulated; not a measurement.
{"formula": "MgSn2O5", "space_group": "Cmcm", "property": "point defect", "of": {"defect": "Cl on O's site", "site": ["O", "8f", 0, 0.0516, 0.1151]}, "method": {"name": "r²SCAN supercell at one k-point, searched from several starting structures in PBEsol, corrected for its size, and set against HSE06's band edges", "program": "VASP 6.6.1, with our DFT code for the band edges and the permittivity, and pydefect 0.10.1 for the correction", "known_error": "Twenty donors' levels were 0.15 eV from measured ones on average, but the seven deeper than 0.1 eV were 0.4 off and the worst 1.4; formation energies were 0.5 eV off for Schottky and Frenkel pairs, nearly all in halides, and a like calculation of neutral oxygen vacancies was 0.8 eV off."}, "notes": ["The remaining notes are on the crystal's structure and ground state.", "The gap in r²SCAN is typically 20 to 30% too narrow, by our tests."], "caution": "Some of these results are doubtful; see the notes after them.", "structure": {"cell": {"a": 3.941, "b": 10.319, "c": 10.214}, "sites": [["Mg", "4c", 0, 0.1877, 0.25], ["Sn", "8f", 0, 0.1356, 0.5666], ["O", "4c", 0, 0.7745, 0.25], ["O", "8f", 0, 0.0516, 0.1151], ["O", "8f", 0, 0.3059, 0.0642]], "relaxed_in": "r²SCAN", "starting_structure": "a calculated one from the Materials Project"}, "values": {"host_band_gap_eV": 3.6, "stable_charges": [1, 0], "further_charges_may_be_stable": true, "transition_levels": [{"charges": "+1/0", "above_valence_band_eV": null, "below_conduction_band_eV": null}], "formation_energy_with_fermi_level_at_valence_band_top_eV": {"+1": -1.4, "0": null, "-1": 6.32}, "formation_energy_with_fermi_level_in_mid_gap_eV": 0.4, "growth_for_these_energies": {"favours_the_defect": "most", "chemical_potentials_from_elements_at_0_K_eV": {"Cl": -1.6, "O": -2.69}, "in_equilibrium_with": ["the phases into which the crystal would decompose, in its place", "solid SnO₂ from the Materials Project", "solid SnCl₂ from the Materials Project"]}, "unpaired_electrons": {"+1": 0, "0": 1}}, "ground_state": {"method": "r²SCAN", "program": "our DFT code", "energy_above_hull_meV_per_atom": 57, "magnetic_order": "none"}, "notes_on_the_results": {"notes": ["Charges from +1 to −1 were calculated, in a supercell of 80 atoms whose images lie 10.2 Å apart. There, at one mean-value k-point, away from Γ, VASP relaxed 13 defect structures with PBEsol, and then, with r²SCAN, the best at each charge that the defect held. A relaxation stops, often at its first step in the second functional, once it is predicted to gain under 4 meV more in the first or 8 meV in the second, and that gain is counted. One that runs out of steps may have up to 50 meV left. The size correction (after Kumagai and Oba) uses a static permittivity of 8.1 to 10.8 by axis. Of three sites it is on the one that is lowest at a charge of +1, by 0.21 and 1.15 eV in PBEsol. Its other charges were started only there, and on another site its levels may differ.", "Aligned by the mean electrostatic potential, HSE06's valence-band top lies 0.76 eV below r²SCAN's, and its conduction-band bottom 0.21 eV above r²SCAN's, whose gap is 2.62 eV with the supercell's settings. These values leave out spin–orbit coupling, which hardly changes the ground state's gap. Unless it is said below, a deep level stays put while those edges move, so its depth changes by that edge's shift.", "It isn't known whether the defect can turn negative.", "At a charge of +1, it has 1 Mg at 2.39 Å, 2 Sn at 2.42 to 2.74 Å and 3 O at 2.74 to 2.88 Å, where O had 1 Mg at 1.97 Å, 2 Sn at 1.99 to 2.05 Å and 1 O at 2.76 Å, and lies 1.1 Å off the site. At a charge of 0 the defect has the localised electron. 30% of its orbital is on one Sn, with 17% in all on two O nearby. The Sn's 5 bonds to O, of 1.98 to 2.15 Å, lengthen by between 0.05 and 0.16 Å, and its bond to Cl, of 2.74 Å, lengthens by 0.19 Å.", "At a charge of −1 it or the atoms near it can rearrange, but the best such structure that was found misses being stable by 0.58 eV where it comes nearest: it has 2 Mg at 2.61 to 2.76 Å, 7 O at 2.78 to 3.16 Å and 3 Sn at 2.88 to 3.12 Å, where O had 1 Mg at 1.97 Å, 2 Sn at 1.99 to 2.05 Å and 2 O at 2.76 to 3.17 Å (of which 1 Sn is now 3.89 Å away), and lies 2.3 Å off the site.", "These energies put the crystal 57 meV per atom above its competing phases of other formulas, so it is taken as level with them, which narrows the chemical potentials' range or fixes them.", "At a charge of −1 the extra electrons spread widely from each of the search's usual starting structures that settled in PBEsol, whose conduction band lies too low. So four distorted starting structures were relaxed again at a k-point where that band lies 0.99 eV higher. The lowest structure that kept those electrons localised was relaxed in r²SCAN at the usual k-point, and kept them there too.", "These further numbers aren't settled. The distortion that traps the electron costs 0.84 eV, so that its light would peak at 2.70 eV.", "At a charge of 0 the electron is loosely trapped. In our tests such ones came out up to 1.1 eV deeper than in HSE06, so that charge's energy and levels aren't settled.", "These numbers aren't settled, and are only for information. With the Fermi level at the valence-band top, the formation energy came out at 2.14 eV at a charge of 0. A localised carrier's energy is from an orbital of the distorted cell without it, and moves with its band edge from r²SCAN to HSE06. Counted from the valence-band top, the runs put the level (+1/0) at 3.54 eV.", "Cl₂ and O₂ are taken as no richer than at 1000 K and 1 bar, and all else is at 0 K. With the Fermi level less than 1.40 eV above the valence-band top its energy is below zero, so it would form until it had pushed the Fermi level back. No growth is in equilibrium with so unstable a crystal. Its own atoms' chemical potentials are on average 0.06 eV higher than those that are used, and one element's may be many times that, which would shift the formation energies, but not the levels.", "Only the nearest neighbours are listed, so longer bonds may be left out. HSE06 often makes so wide a gap too narrow, by a few tenths of an eV or, in the widest, by over 2 eV, so levels may lie further from one edge or both than is given, and one just inside the true gap may be missed. The edges' error also passes into the formation energies of charged states, and of those with a shallow or localised carrier."]}, "run_times": {"this_property": ["Our DFT code, r²SCAN single point (16 atoms, 48 k-points): 13 s on 4 vCPUs (Intel Xeon Platinum 8488C).", "Our DFT code, HSE06 single point with band energies (16 atoms, 81 k-points, bands at 3 k-points): 86 s on 16 vCPUs (AMD EPYC).", "Our DFT code, r²SCAN single point with band energies (16 atoms, 96 k-points, bands at 4 k-points): 8 s on 4 vCPUs (Intel Xeon 6975P-C).", "Our DFT code, r²SCAN DFPT Γ-point phonons, permittivity and Born charges with their ground state (16 atoms, 80 k-points, further k-points of its own for the field's response): 88 s on 4 vCPUs (Intel Xeon 6975P-C).", "pydefect, finite-size charge corrections, 16 runs: 2 to 4 s each on 4 vCPUs (AMD EPYC), summing to 40 s.", "Its runs, timed or not, include those on the perfect crystal, and any on an element, but not those behind its hull of competing phases."]}}